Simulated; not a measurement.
{"formula": "InGa7N8", "space_group": "Cm", "property": "point defect", "of": {"defect": "Sn on In's site"}, "method": {"name": "r²SCAN supercell at one k-point, searched from several starting structures in PBEsol, corrected for its size, and set against HSE06's band edges", "program": "VASP 6.6.1, with our DFT code for the band edges and the permittivity, and pydefect 0.10.1 for the correction", "known_error": "Twenty donors' levels were 0.15 eV from measured ones on average, but the seven deeper than 0.1 eV were 0.4 off and the worst 1.4; formation energies were 0.5 eV off for Schottky and Frenkel pairs, nearly all in halides, and a like calculation of neutral oxygen vacancies was 0.8 eV off."}, "notes": ["Charges from +1 to −1 were calculated, in a supercell of 64 atoms whose images lie 10.0 Å apart. There, at one mean-value k-point, away from Γ, VASP relaxed eight defect structures with PBEsol, and then, with r²SCAN, the best at each charge that the defect held. A relaxation stops, often at its first step in the second functional, once it is predicted to gain under 4 meV more in the first or 8 meV in the second, and that gain is counted. One that runs out of steps may have up to 50 meV left. The size correction (after Kumagai and Oba) uses a static permittivity of 10.0 to 11.0 by axis.", "A DX centre isn't ruled out, since the search has missed that deep state of charge −1 in other such donors. Only the nearest neighbours are listed, so longer bonds may be left out. HSE06 often makes so wide a gap too narrow, by a few tenths of an eV or, in the widest, by over 2 eV, so levels may lie further from one edge or both than is given, and one just inside the true gap may be missed. The edges' error also passes into the formation energies of charged states, and of those with a shallow or localised carrier.", "The remaining notes are on the crystal's structure and ground state.", "The gap in r²SCAN is typically 20 to 30% too narrow, by our tests."], "caution": "Some of these results are doubtful; see the notes after them.", "structure": {"cell": {"a": 10.509, "b": 6.455, "c": 7.669, "beta": 133.15}, "sites": [["In", "2a", 0, 0, 0], ["Ga", "2a", 0.0865, 0, 0.6668], ["Ga", "2a", 0.501, 0, 0.0054], ["Ga", "2a", 0.578, 0, 0.6665], ["Ga", "4b", 0.2498, 0.2524, 0.5026], ["Ga", "4b", 0.3363, 0.2496, 0.1729], ["N", "2a", 0.2018, 0, 0.0009], ["N", "2a", 0.2747, 0, 0.6686], ["N", "2a", 0.69, 0, 0.0039], ["N", "2a", 0.7544, 0, 0.6489], ["N", "4b", 0.0246, 0.2636, 0.1807], ["N", "4b", 0.4376, 0.2522, 0.5038]], "relaxed_in": "r²SCAN", "starting_structure": "an ordered model of a disordered alloy, made by putting other elements into a structure from the Materials Project or the Crystallography Open Database and relaxing it with the learned potential PET-OMat"}, "values": {"host_band_gap_eV": 2.69, "stable_charges": [1, 0], "transition_levels": [{"charges": "+1/0", "above_valence_band_eV": 2.67, "below_conduction_band_eV": 0.02, "kind": "shallow donor"}], "formation_energy_with_fermi_level_at_valence_band_top_eV": {"+1": -1.64, "0": 1.03}, "formation_energy_with_fermi_level_in_mid_gap_eV": -0.29, "growth_for_these_energies": {"chemical_potentials_from_elements_at_0_K_eV": {"Sn": 0.0, "In": 0.0}, "in_equilibrium_with": ["the phases into which the crystal would decompose, in its place", "elemental In", "elemental Sn", "solid GaN from the Materials Project"]}}, "ground_state": {"method": "r²SCAN", "program": "our DFT code", "energy_above_hull_meV_per_atom": 30, "magnetic_order": "none"}, "notes_on_the_results": {"notes": ["Aligned by the mean electrostatic potential, HSE06's valence-band top lies 0.55 eV below r²SCAN's, and its conduction-band bottom 0.28 eV above r²SCAN's, whose gap is 1.87 eV with the supercell's settings. Unless it is said below, a deep level stays put while those edges move, so its depth changes by that edge's shift.", "The level (+1/0) is shallow: no deeper state of its electron was found by a search that began in PBEsol, and a hydrogen-like model with a calculated band mass of 0.17 free-electron masses binds it by roughly 0.022 eV.", "At a charge of +1, it has 4 N at 2.05 Å, where In had 4 N at 2.10 Å.", "By these energies the crystal can't form from N₂ at 1000 K and 1 bar (−1.03 eV for N), so, of the growths that its competing phases allow, the one that needs the least of that gas is taken, whether or not it is the best. These energies put the crystal 30 meV per atom above its competing phases of other formulas, which is within the functional's error, so it is taken as level with them, which narrows the chemical potentials' range or fixes them.", "With the Fermi level less than 1.64 eV above the valence-band top its energy is below zero, so it would form until it had pushed the Fermi level back."]}, "run_times": {"this_property": ["Our DFT code, r²SCAN single point (16 atoms, 45 k-points): 10 s on 4 vCPUs (AMD EPYC).", "Our DFT code, HSE06 single point (16 atoms, 45 k-points): 62 s on 16 vCPUs (AMD EPYC).", "Our DFT code, r²SCAN single point with band energies (16 atoms, 100 k-points, bands at 4 k-points): 15 s on 4 vCPUs (AMD EPYC).", "Our DFT code, r²SCAN DFPT Γ-point phonons, permittivity and Born charges with their ground state (16 atoms, 96 k-points, 336-point k-mesh for the density and further k-points of its own for the field's response): 2.1 min on 16 vCPUs (AMD EPYC).", "pydefect, finite-size charge corrections, 8 runs: 2 s each on 4 vCPUs (Intel Xeon), summing to 16 s.", "Its runs, timed or not, include those on the perfect crystal, and any on an element, but not those behind its hull of competing phases."]}}